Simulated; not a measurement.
{"formula": "BaBiNbO6", "space_group": "P-31c", "property": "Seebeck coefficient against doping and temperature", "of": {"carriers": "electrons"}, "method": {"name": "Boltzmann equation at a constant relaxation time, on HSE06's bands with spin–orbit coupling", "program": "The DFT code and BoltzTraP2 26.3.1", "known_error": "In our only tests with gaps over 1 eV in r²SCAN, on three oxides and TiCoSb, whose gaps reach 2.2 eV, it fell short of all 14 measured coefficients, typically by a third. Our tests had bands that were fitted to HSE06's levels at fewer k-points. Our checks add no k-points between the lines that a note describes, so a value can occasionally be off by several times what they show, above all where many bands cross near an edge, as in a supercell."}, "notes": ["Each mass is that of one parabolic band with as many electrons and the same conductivity or Seebeck coefficient.", "While one sign of carrier conducts, the coefficient depends on how the relaxation time changes with energy, and not on its length. The second set of values has scattering in proportion to the density of states, which in doped crystals missed measurements by more, nearly always falling short, and sometimes had the wrong sign.", "The highest power factor is sought among the dopings of 10¹⁷ to 10²¹ per cm³ that give the coefficient the carriers' own sign, and leave the Fermi level within 0.5 eV of the gap.", "Doping only moves the Fermi level in the static crystal's bands, which is crude at 10²¹ per cm³. Phonon drag and polarons are left out, and whether the crystal can be so doped or so heated isn't calculated.", "The remaining notes are on the crystal's structure and ground state.", "The gap in r²SCAN is typically 20 to 30% too narrow, by our tests."], "caution": "Some of these results are doubtful; see the notes after them.", "values": {"net_doping_per_cm3": [1e+18, 1e+19, 1e+20, 1e+21], "seebeck_coefficient_microvolt_per_K": {"300 K": [-534, -338, -154, -25], "600 K": [-611, -413, -218, -50], "900 K": [-650, -452, -255, -73]}, "seebeck_coefficient_with_scattering_by_density_of_states_microvolt_per_K": {"300 K": [-479, -285, -127, -17], "600 K": [-580, -383, -196, -36], "900 K": [-626, -428, -234, -54]}, "seebeck_coefficient_by_axis_microvolt_per_K": {"a": {"300 K": [-535, -339, -155, -25], "600 K": [-611, -413, -218, -50], "900 K": [-650, -452, -255, -73]}, "c": {"300 K": [null, null, null, -32], "600 K": [null, null, null, null], "900 K": [null, null, null, null]}}, "conductivity_over_relaxation_time_1e18_per_ohm_m_s": {"300 K": [0.041, 0.41, 3.9, 31], "600 K": [0.037, 0.37, 3.6, 30], "900 K": [0.035, 0.35, 3.4, 29]}, "conductivity_over_relaxation_time_by_axis_1e18_per_ohm_m_s": {"a": {"300 K": [0.06, 0.6, 5.8, 46], "600 K": [0.056, 0.55, 5.4, 45], "900 K": [0.052, 0.52, 5.1, 43]}, "c": {"300 K": [null, null, null, 0.011], "600 K": [null, null, null, 0.018], "900 K": [null, null, null, 0.028]}}, "fermi_level_above_the_conduction_band_bottom_eV": {"300 K": [-0.09, -0.03, 0.04, 0.28], "600 K": [-0.24, -0.12, 0.01, 0.28], "900 K": [-0.41, -0.23, -0.04, 0.27]}, "conductivity_mass_in_electron_masses": {"300 K": [0.69, 0.7, 0.73, 0.92], "600 K": [0.76, 0.76, 0.78, 0.95], "900 K": [0.81, 0.81, 0.83, 0.99]}, "seebeck_mass_in_electron_masses": {"300 K": [1.4, 1.4, 1.4, 0.83], "600 K": [1.2, 1.2, 1.2, 0.85], "900 K": [1.1, 1.1, 1.1, 0.84]}, "highest_power_factor_over_relaxation_time_1e10_W_per_m_K2_s": {"300 K": 9.2, "600 K": 18, "900 K": 26}, "doping_at_that_power_factor_per_cm3": {"300 K": 1e+20, "600 K": 2e+20, "900 K": 3e+20}, "seebeck_coefficient_at_that_power_factor_microvolt_per_K": {"300 K": -154, "600 K": -168, "900 K": -171}, "gap_of_these_bands_eV": 2.87}, "structure": {"cell": {"a": 5.521, "c": 11.337}, "sites": [["Ba", "2b", 0, 0, 0], ["Bi", "2c", "1/3", "2/3", 0.25], ["Nb", "2d", "2/3", "1/3", 0.25], ["O", "12i", 0.0138, 0.3982, 0.6489]], "relaxed_in": "r²SCAN", "starting_structure": "a calculated one from the Alexandria database"}, "ground_state": {"method": "r²SCAN", "program": "dft", "energy_above_hull_meV_per_atom": 62, "magnetic_order": "none"}, "notes_on_the_results": {"notes": ["HSE06's levels were calculated at every k-point. A rough fit to them, from r²SCAN's bands, served only to choose the first of those k-points.", "The bands have a gap of 2.87 eV, against a gap of 1.98 eV in r²SCAN with spin–orbit coupling.", "Within 0.3 eV of their bottom, the conduction bands have minima at Γ (one valley) and at A (one valley, 0.03 eV higher). Valleys with a barrier of under 15 meV between them count as one. Where two bands cross, the interpolation can make the crossing look like a valley.", "The sums count the calculated bands' states within 1.2 eV of the band edges, with BoltzTraP2's limit on the Fermi function's argument (fd._FD_XMAX) set to 60. For the second set, our script finds the mean squared velocity at each energy in bins of 0.005 meV, on up to eight randomly shifted k-meshes.", "BoltzTraP2 interpolated the bands from 157 k-points that symmetry leaves distinct, and misses further points near the edges by about 2 meV. The crystal's lattice planes lie up to 11.3 Å apart, so each k-point near a band edge was put on a line of 16 across the zone, at right angles to those planes. As a check, the sums were repeated with lines of half as many, and with a Fourier series that is smoother from one line to the next, each time with other random shifts. That changes the given tables of Seebeck coefficients and conductivities by 2% or less, with a coefficient's size taken as at least 86 μV/K and at most 500. Any that it changes by over 5%, or doesn't give, is null, as is an axis's coefficient wherever its conductivity is. So is any mass or power factor that rests on one, or itself changes by over 10%, or whose best doping isn't settled.", "The values without an axis are for grains of all orientations side by side. It can conduct under 5% as well along c as it does at best, so the coefficient there is of little use."]}, "run_times": {"this_property": ["r²SCAN+SOC single point with band energies, 4 runs (18 atoms, 32 k-points): from 11 s (bands at 4 k-points) to 38 s (bands at 54 k-points) on 16 vCPUs, summing to 81 s.", "Gaussian-process model of a hybrid's correction to the bands, 4 runs: 1 to 3 s each on 4 vCPUs (Intel Xeon), summing to 9 s.", "HSE06+SOC single point with band energies, 4 runs (18 atoms, 18 k-points, light settings): from 81 s (bands at 9 k-points) to 1.9 min (bands at 12 k-points) on 32 vCPUs (Intel Xeon), summing to 7.0 min.", "HSE06+SOC single point with band energies, 4 runs (18 atoms, 18 k-points, light settings): from 6.0 min (bands at 55 k-points) to 10 min (bands at 56 k-points) on 32 vCPUs (Intel Xeon), summing to 33 min.", "BoltzTraP2, band interpolation and Boltzmann transport, 3 runs (18 atoms, 18 bands): from 16 s (81 irreducible k-points) to 21 s (157 irreducible k-points) on 4 vCPUs (Intel Xeon), summing to 55 s.", "BoltzTraP2, band interpolation and search for valleys (18 atoms, 18 bands, 46 irreducible k-points): 2 s on 4 vCPUs (Intel Xeon).", "Together these used 22 vCPU-hours."]}}